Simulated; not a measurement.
{"series": "Zr through sheets with one metal vacancy", "what_changes": "the sheet", "about": "These values are gathered from the members' own records, and the series may have further members that aren't given here. A pair of members is compared in the methods that have both. The methods disagree on it if two put it in opposite orders, each by more than any stated margin, and it's otherwise too close to tell if one is within that margin. Signs are counted likewise. A percentage is null where the mean size is within the margin. Agreement between methods doesn't show that they're right.", "quantities": [{"quantity": "the barrier for one neutral atom to pass through, from where it lands on the upper face (0 where it falls into the opening; a low one can hide a deep trap, as it leaves out the energy to get away), in eV", "methods_and_checks": ["Plane-wave PAW DFT in our DFT code, on a neutral, free-standing sheet. r²SCAN+rVV10 (in TaS₂ and NbS₂, rev-vdW-DF2) relaxed the minima and paths, which the learned potential PET-MAD-S 1.6 proposed, and the other functionals are single points at its structures. The barriers are unchecked, as we found no measured one for a metal's passage through a known opening. Against related measurements, mostly on supported sheets or bulk crystals, r²SCAN+rVV10 missed two of our marks. Taking a top under the free atom's energy plus 0.3 eV as passable, it gave 4 of 5 reported outcomes (3 of them inferred with DFT's help), but not the only one that was blocked, Au at bilayer silica. For K on graphene it gave a binding 46% (0.46 eV) stronger, and a height just over 7% lower, than those on graphite, against marks of 25% and 7%. It met our marks on 6 bond lengths in graphene's holes (1.2% off on average; 4 are EXAFS fits of N-doped carbon powders) and on adatoms' sites and magnetism (5 of 6 right, but not Co's site). The search can miss a lower path or minimum. A second one, with other random starts and twice the effort, moved 5 of 58 random cases' barriers by over 0.1 eV: one down by 0.4 eV (53%), and four up by 8 to 14%. Another learned potential led DFT to a barrier over 0.1 eV lower in 2 of 27 (by 4 to 5%), and to such a deeper minimum in 1 of 28 (by 7% of its binding). Cells about twice as large moved 10 barriers by 0.05 eV on average (1.5% of their mean, but 45% of the smallest), and their binding energies by up to 7%, though the cases that depend most on the k-mesh weren't among them. In 4 cases VASP, on the same structures, differed by up to 0.02 eV in the barrier (at most 8%) and up to 0.13 eV in the binding energy (29% of that one)."], "members": [{"member": "monolayer 1H-MoSe₂", "note": "A trap lies on the path, out of which the atom has to climb about 6.5 eV in r²SCAN+rVV10, more than the barrier from above. A negative barrier means that those single points put the top's structure under the landing's, so that they show no barrier at that structure. In r²SCAN+rVV10 the opening holds the atom 10.4 eV more tightly than the perfect sheet does, so getting away costs more than passing.", "r²SCAN+rVV10": 0.07, "HSE06+rVV10": -0.07, "rev-vdW-DF2": 0.14, "RPBE": 0.12}, {"member": "monolayer 1H-MoS₂", "note": "From above the atom relaxes as far as it does from below, so no barrier was found on the way in. What holds it back is the depth of its minimum. In r²SCAN+rVV10 the opening holds the atom 11.0 eV more tightly than the perfect sheet does, so getting away costs more than passing.", "r²SCAN+rVV10": 0.0}, {"member": "monolayer 1H-MoTe₂", "note": "A trap lies on the path, out of which the atom has to climb about 6.4 eV in r²SCAN+rVV10, more than the barrier from above. In r²SCAN+rVV10 the opening holds the atom 8.7 eV more tightly than the perfect sheet does, so getting away costs more than passing.", "r²SCAN+rVV10": 0.37, "HSE06+rVV10": 0.2, "rev-vdW-DF2": 0.67, "RPBE": 0.65}, {"member": "monolayer 1H-TaS₂", "note": "A trap lies on the path, out of which the atom has to climb about 3.6 eV in rev-vdW-DF2, more than the barrier from above. In rev-vdW-DF2 the opening holds the atom 5.0 eV more tightly than the perfect sheet does, so getting away costs more than passing.", "rev-vdW-DF2": 0.02, "r²SCAN+rVV10": 0.0, "RPBE": 0.03}, {"member": "monolayer 1H-WS₂", "note": "From above the atom relaxes as far as it does from below, so no barrier was found on the way in. What holds it back is the depth of its minimum. In r²SCAN+rVV10 the opening holds the atom 11.2 eV more tightly than the perfect sheet does, so getting away costs more than passing.", "r²SCAN+rVV10": 0.0}, {"member": "monolayer 1T-PtSe₂", "note": "From above the atom relaxes as far as it does from below, so no barrier was found on the way in. What holds it back is the depth of its minimum. Another drop stopped further out, at a height of 0.6 Å and 3.2 eV higher in r²SCAN+rVV10, and the hop in from there wasn't climbed. From below, another drop stopped further out, at a height of -1.1 Å and 5.1 eV higher in r²SCAN+rVV10, and the hop in from there wasn't climbed. The finer k-mesh moved r²SCAN+rVV10's binding energy from 11.91 to 12.31 eV, so it probably depends on the cell's size too.", "r²SCAN+rVV10": 0.0}], "agreement": {"margin": 0.1, "all methods": {"on_each_member's_sign": {"agree": 1, "disagree": 0, "too_close_to_tell": 2}, "on_each_pair's_order": {"agree": 2, "disagree": 0, "too_close_to_tell": 1}}, "rev-vdW-DF2 against r²SCAN+rVV10": {"on_each_member's_sign": {"agree": 1, "disagree": 0, "too_close_to_tell": 2}, "on_each_pair's_order": {"agree": 2, "disagree": 0, "too_close_to_tell": 1}, "mean_difference": 0.13, "mean_absolute_difference_as_percent_of_the_mean_size": 88.6, "mean_absolute_difference_in_changes_between_members_as_percent_of_their_mean_size": 75.7}, "RPBE against r²SCAN+rVV10": {"on_each_member's_sign": {"agree": 1, "disagree": 0, "too_close_to_tell": 2}, "on_each_pair's_order": {"agree": 2, "disagree": 0, "too_close_to_tell": 1}, "mean_difference": 0.12, "mean_absolute_difference_as_percent_of_the_mean_size": 81.8, "mean_absolute_difference_in_changes_between_members_as_percent_of_their_mean_size": 67.6}, "HSE06+rVV10 against r²SCAN+rVV10": {"on_each_member's_sign": {"agree": 1, "disagree": 0, "too_close_to_tell": 1}, "on_each_pair's_order": {"agree": 1, "disagree": 0}, "mean_difference": -0.155, "mean_absolute_difference_as_percent_of_the_mean_size": 70.5, "mean_absolute_difference_in_changes_between_members_as_percent_of_their_mean_size": 10.0}}}, {"quantity": "the atom's binding energy in the deepest minimum that was found at the opening with the sheet's atoms in their places, from the free atom (positive where it binds), in eV", "methods_and_checks": ["Plane-wave PAW DFT in our DFT code, on a neutral, free-standing sheet. r²SCAN+rVV10 (in TaS₂ and NbS₂, rev-vdW-DF2) relaxed the minima and paths, which the learned potential PET-MAD-S 1.6 proposed, and the other functionals are single points at its structures. The barriers are unchecked, as we found no measured one for a metal's passage through a known opening. Against related measurements, mostly on supported sheets or bulk crystals, r²SCAN+rVV10 missed two of our marks. Taking a top under the free atom's energy plus 0.3 eV as passable, it gave 4 of 5 reported outcomes (3 of them inferred with DFT's help), but not the only one that was blocked, Au at bilayer silica. For K on graphene it gave a binding 46% (0.46 eV) stronger, and a height just over 7% lower, than those on graphite, against marks of 25% and 7%. It met our marks on 6 bond lengths in graphene's holes (1.2% off on average; 4 are EXAFS fits of N-doped carbon powders) and on adatoms' sites and magnetism (5 of 6 right, but not Co's site). The search can miss a lower path or minimum. A second one, with other random starts and twice the effort, moved 5 of 58 random cases' barriers by over 0.1 eV: one down by 0.4 eV (53%), and four up by 8 to 14%. Another learned potential led DFT to a barrier over 0.1 eV lower in 2 of 27 (by 4 to 5%), and to such a deeper minimum in 1 of 28 (by 7% of its binding). Cells about twice as large moved 10 barriers by 0.05 eV on average (1.5% of their mean, but 45% of the smallest), and their binding energies by up to 7%, though the cases that depend most on the k-mesh weren't among them. In 4 cases VASP, on the same structures, differed by up to 0.02 eV in the barrier (at most 8%) and up to 0.13 eV in the binding energy (29% of that one)."], "members": [{"member": "monolayer 1H-MoSe₂", "r²SCAN+rVV10": 12.83, "HSE06+rVV10": 13.71, "rev-vdW-DF2": 12.69, "RPBE": 11.71}, {"member": "monolayer 1H-MoS₂", "r²SCAN+rVV10": 13.92, "HSE06+rVV10": 15.06, "rev-vdW-DF2": 13.73, "RPBE": 12.64}, {"member": "monolayer 1H-MoTe₂", "r²SCAN+rVV10": 10.9, "HSE06+rVV10": 11.56, "rev-vdW-DF2": 10.98, "RPBE": 10.13}, {"member": "monolayer 1H-TaS₂", "rev-vdW-DF2": 12.49, "r²SCAN+rVV10": 12.6, "RPBE": 11.59}, {"member": "monolayer 1H-WS₂", "r²SCAN+rVV10": 13.46, "HSE06+rVV10": 14.46, "rev-vdW-DF2": 13.33, "RPBE": 12.22}, {"member": "monolayer 1T-PtSe₂", "note": "The finer k-mesh moved r²SCAN+rVV10's binding energy from 11.91 to 12.31 eV, so it probably depends on the cell's size too.", "r²SCAN+rVV10": 12.31, "HSE06+rVV10": 12.82, "rev-vdW-DF2": 11.82, "RPBE": 11.0}], "agreement": {"margin": 0.1, "all methods": {"on_each_member's_sign": {"agree": 6, "disagree": 0}, "on_each_pair's_order": {"agree": 15, "disagree": 0}}, "rev-vdW-DF2 against r²SCAN+rVV10": {"on_each_member's_sign": {"agree": 6, "disagree": 0}, "on_each_pair's_order": {"agree": 15, "disagree": 0}, "mean_difference": -0.163, "mean_absolute_difference_as_percent_of_the_mean_size": 1.5, "mean_absolute_difference_in_changes_between_members_as_percent_of_their_mean_size": 16.5}, "RPBE against r²SCAN+rVV10": {"on_each_member's_sign": {"agree": 6, "disagree": 0}, "on_each_pair's_order": {"agree": 15, "disagree": 0}, "mean_difference": -1.12, "mean_absolute_difference_as_percent_of_the_mean_size": 8.9, "mean_absolute_difference_in_changes_between_members_as_percent_of_their_mean_size": 19.3}, "HSE06+rVV10 against r²SCAN+rVV10": {"on_each_member's_sign": {"agree": 5, "disagree": 0}, "on_each_pair's_order": {"agree": 10, "disagree": 0}, "mean_difference": 0.838, "mean_absolute_difference_as_percent_of_the_mean_size": 6.6, "mean_absolute_difference_in_changes_between_members_as_percent_of_their_mean_size": 22.3}}}]}